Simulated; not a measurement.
{"formula": "Ba3IrZn2", "space_group": "Pnma", "property": "electric field gradients and quadrupole couplings", "method": {"name": "r²SCAN", "program": "dft", "known_error": "These runs use's own PAW data, which differ from the ground state's."}, "notes": ["The gradients are for atoms at rest. Vzz is the tensor's principal value of largest size. A coupling is the size of eQVzz/h, for the isotope's tabulated quadrupole moment Q (Stone, IAEA, INDC(NDS)-0833, 2021). A site's number counts its element's sites in the structure's order.", "Spin–orbit coupling is left out, which can move the gradients at and beside Ir. In our tests it moved some heavy elements' by next to nothing, and Bi's in Bi₂Se₃ by over half."], "caution": "Some of these results are doubtful; see the notes after them.", "structure": {"cell": {"a": 13.489, "b": 4.482, "c": 13.566}, "sites": [["Ba", "4c", 0.0685, 0.25, 0.1295], ["Ba", "4c", 0.214, 0.25, 0.7997], ["Ba", "4c", 0.3908, 0.25, 0.0564], ["Ir", "4c", 0.1308, 0.25, 0.3702], ["Zn", "4c", 0.2813, 0.25, 0.4843], ["Zn", "4c", 0.4501, 0.25, 0.8219]], "relaxed_in": "r²SCAN", "starting_structure": "a calculated one from the Alexandria database"}, "values": {"sites": {"Ba1": {"Vzz_1e21_V_per_m2": -8.27, "asymmetry": 0.2, "isotope": "137Ba", "quadrupole_coupling_size_MHz": 47.2, "highest_NQR_line_MHz": 23.8}, "Ba2": {"Vzz_1e21_V_per_m2": -3.84, "asymmetry": 0.85, "isotope": "137Ba", "quadrupole_coupling_size_MHz": 21.9, "highest_NQR_line_MHz": 12.2}, "Ba3": {"Vzz_1e21_V_per_m2": 11.8, "asymmetry": 0.83, "isotope": "137Ba", "quadrupole_coupling_size_MHz": 67.4, "highest_NQR_line_MHz": 37.4}, "Ir": {"Vzz_1e21_V_per_m2": 15.2, "asymmetry": 0.08, "Vzz_axis": "at 90° to its shortest bond (to Zn)", "isotope": "191Ir", "quadrupole_coupling_size_MHz": 299, "highest_NQR_line_MHz": 150}, "Zn1": {"Vzz_1e21_V_per_m2": -8.3, "asymmetry": 0.56, "isotope": "67Zn", "quadrupole_coupling_size_MHz": 24.5, "highest_NQR_line_MHz": 6.97}, "Zn2": {"Vzz_1e21_V_per_m2": -7.48, "asymmetry": 1.0, "isotope": "67Zn", "quadrupole_coupling_size_MHz": 22.1, "highest_NQR_line_MHz": 5.84}}}, "ground_state": {"method": "r²SCAN", "program": "dft", "energy_above_hull_meV_per_atom": 31, "magnetic_order": "none"}, "notes_on_the_results": {"notes": ["Among the atoms of Ir, Vzz lies along 2 different directions.", "By Löwdin's projections in the DFT code, Ir's d orbitals hold 8.43 electrons, and dxy + dx²−y² − (dxz + dyz)/2 − dz² is −0.02, with z along the axis of Vzz. These counts move charge from anions to cations, so they compare only between sites with like neighbours, and to about 0.03 electron. A positive imbalance makes Vzz more positive, but uneven p orbitals, which aren't counted, often outweigh it.", "The gradient at Ir is less sure than the known error says.", "At Ba1, Ba2, Ba3, Zn1 and Zn2, a coarser mesh of k-points may change the gradient by up to a quarter, or by 0.04 × 10²¹ V/m² where it is small.", "Where the asymmetry is near 1, Vzz's sign and axis say little."]}, "run_times": {"this_property": ["r²SCAN single point with electric field gradients (24 atoms, 224 k-points): 8.0 min on 4 vCPUs (Intel Xeon).", "r²SCAN single point with electric field gradients on a coarser k-mesh as a check (24 atoms, 108 k-points): 1.9 min on 4 vCPUs (Intel Xeon).", "r²SCAN single point (24 atoms, 108 k-points): 28 s on 16 vCPUs (AMD EPYC).", "Together these used 47 vCPU-minutes."]}}